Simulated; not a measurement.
{"formula": "KPbMnBr6", "space_group": "P-31c", "property": "refractive index and optical absorption", "method": {"name": "r²SCAN+U+rVV10 by independent particles, moved to HSE06's gap, without excitons, local fields, phonons or spin–orbit coupling", "program": "dft", "known_error": "We have no test on magnets, and in our tests on 54 other crystals with direct gaps over 1.2 eV, it missed the refractive index measured below the gap by 3% on average."}, "notes": ["HSE06 can hold up moments and open a false gap in a compound that is really a metal, as many with one d electron or a mixed valence are.", "The onsets share the error of HSE06's gap. In our tests on 44 magnetic insulators of 3d metals, HSE06 missed the measured gap, mostly an edge of absorption, by 0.7 eV on average, and was usually too wide.", "The remaining notes are on the crystal's structure and ground state.", "In our tests on five chlorides and bromides, the gap in r²SCAN with a U was up to 1.5 eV too narrow.", "r²SCAN+U+rVV10 can choose the wrong magnetic order, or give one to a crystal that really has none."], "caution": "Some of these results are doubtful; see the notes after them.", "structure": {"cell": {"a": 7.159, "c": 13.772}, "sites": [["K", "2b", 0, 0, 0], ["Pb", "2c", "1/3", "2/3", 0.25], ["Mn", "2d", "2/3", "1/3", 0.25], ["Br", "12i", 0.019, 0.3787, 0.6337]], "relaxed_in": "r²SCAN+U+rVV10 (U = 1.7 eV on Mn)", "starting_structure": "a calculated one from the Alexandria database"}, "values": {"refractive_index_at_long_wavelengths": 2.12, "electronic_permittivity": 4.51, "refractive_index_at_589_nm": 2.0, "refractive_index_at_589_nm_by_polarisation": {"across c": 2.0, "along c": 1.99}, "birefringence_at_long_wavelengths": 0.068, "birefringence_at_589_nm": 0.01, "abbe_number": null, "onset_of_direct_absorption_at_1_per_μm_eV": 1.01, "onset_above_band_gap_eV": 0.44, "onset_of_direct_absorption_at_10_per_μm_eV": 2.67, "direct_absorption_at_589_nm_per_μm": 6.5, "efficiency_of_an_ideal_solar_cell_0.5_μm_thick_by_direct_absorption_percent": 10.8}, "ground_state": {"method": "r²SCAN+U+rVV10", "program": "dft", "energy_above_hull_meV_per_atom": 84, "magnetic_order": "ferromagnetic"}, "notes_on_the_results": {"notes": ["Every transition is moved up by 0.54 eV, which makes the least direct gap 0.90 eV, as in HSE06. The band gap in HSE06 is 0.57 eV, and without a phonon or the flip of a spin nothing is absorbed between the two.", "The transition across r²SCAN+U+rVV10's least direct gap, at Γ, is forbidden or nearly so: its Kane energy 2|p|²/m is under 0.01 eV. The first transition at that point whose mean Kane energy is 1 eV or more lies 2.97 eV higher.", "The polarisations' onsets lie close together: their spread, from where one reaches 1 per μm to where all do, is 0.05 eV.", "Up to 8 eV, the mean ε₂, smoothed by 0.1 eV, has 7 peaks, of which the lowest in energy and the most prominent are 1.6 at 1.2 eV, 1.9 at 1.8 eV, 3.8 at 5.8 eV and 6.5 at 6.9 eV.", "Light of 589 nm lies above the direct gap, so the index there is the real part of a complex one, which we haven't tested and which can change fast with the wavelength. The mean index doesn't rise from 656 nm to 486, where it is 2.15 and 2.12, so it has no Abbe number.", "The mean indices, the absorption, its onsets and the efficiency are from n and k averaged over the three principal polarisations, whose permittivities are the eigenvalues of the complex tensor. The electronic permittivity is the mean of those eigenvalues in the static limit, and so needn't be the mean index squared. At 589 nm the three polarisations have indices of 1.99, 2.00 and 2.00, and coefficients 4πk/λ of 2.1, 8.6 and 8.6 per μm. Where the polarisations differ much, a real film or powder can be far from their mean, depending on its grains' size and orientation.", "Sunlight (AM1.5G) offers 63.9 mA/cm² above the band gap of 0.57 eV, of which a film 500 nm thick on a mirror, with no reflection at its front, absorbs 40.2 by direct transitions. With only the radiative loss of a perfect absorber with that gap, a film's efficiency would be 10.8%. That is as uncertain as the absorption near the edge.", "The shift exceeds the gap that it corrects, so the strength of the absorption near the edge is uncertain. Where that absorption is strong, the index is uncertain too, even at long wavelengths. In a magnet one shift for all transitions is crude, and those within an ion's own shell, which colour many such crystals, are missing. If p, d or f levels of Pb form a band edge, spin–orbit coupling mixes them, which can brighten a weak or forbidden transition, though not one that parity forbids."]}, "run_times": {"this_property": ["HSE06 single point with band energies, 2 runs (18 atoms, 18 k-points, spin-polarised): 2.5 min (bands at 3 k-points) and 3.1 min (bands at 4 k-points) on 16 vCPUs (Intel Xeon).", "HSE06 single point with band energies (18 atoms, 18 k-points, bands at 4 k-points, spin-polarised): 74 s on 32 vCPUs (Intel Xeon).", "PBEsol+U single point, 2 runs (18 atoms, 2×2×2 k-mesh, spin-polarised): 19 to 20 s each on 4 vCPUs (Intel Xeon).", "PBEsol+U search for the lowest filling of the orbitals (18 atoms, 2×2×2 k-mesh, spin-polarised, light settings): 39 s on 4 vCPUs (Intel Xeon).", "r²SCAN+U+rVV10 single point with independent-particle optics (18 atoms, 96 k-points, 199 bands, k·p interpolation between the k-points, spin-polarised): 83 s on 16 vCPUs (Intel Xeon).", "r²SCAN+U+rVV10 single point with independent-particle optics (18 atoms, 96 k-points, 1 k-point for the optics, 35 empty bands, spin-polarised): 31 s on 16 vCPUs (AMD EPYC).", "Together these used 2.7 vCPU-hours."]}}